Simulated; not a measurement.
{"formula": "MgRhIn2", "space_group": "Cmcm", "property": "relaxed structure and formation energy", "method": {"name": "r²SCAN", "program": "dft", "known_error": "On alloys and other crystals with few anions or none in our tests, it missed measured formation enthalpies by 0.05 eV per atom and volumes by 1.5% on average. Its competing phases and elements may have used one too. Put on one zero, their energies agreed within 0.13 meV per atom in nine of ten, but about one magnetic run in fifty ended in another state."}, "notes": ["The hull is built from a list of measured and predicted phases of these elements, in the same method. Most of those were relaxed by a learned potential and then loosely by DFT, which in a few left the potential's cell as it was.", "In our tests the cohesive energies of 22 transition metals missed by 0.4 eV per atom on average, and a compound carries its elements' errors in proportion.", "The states at the Fermi level are averaged over about 0.1 eV.", "The formation energy is relative to hcp Mg, fcc Rh and tetragonal In."], "values": {"formation_energy_eV_per_atom": -0.399, "energy_above_hull_meV_per_atom": 19, "cohesive_energy_eV_per_atom": 3.39, "band_gap_eV": 0.0, "states_at_fermi_level_per_eV_per_atom": 0.35, "unenhanced_sommerfeld_coefficient_mJ_per_K2_per_mol_of_atoms": 0.82, "density_g_per_cm3": 7.39, "volume_Å3_per_atom": 20.04, "magnetic_order": "none", "dimensions_of_bonding": 3, "is_polar": false, "nearest_neighbours_Å": {"Rh–In": 2.71, "Mg–Rh": 2.82}, "neighbours": {"Mg": "3 Rh (2 at 2.82 and 1 at 2.87 Å) and 10 In (4 at 3.21, 4 at 3.31 and 2 at 3.38 Å)", "Rh": "6 In (4 at 2.71 and 2 at 2.81 Å) and 3 Mg (2 at 2.82 and 1 at 2.87 Å)", "In": "3 Rh (2 at 2.71 and 1 at 2.81 Å), 4 In (1 at 2.92, 2 at 3.02 and 1 at 3.28 Å) and 5 Mg (2 at 3.21, 2 at 3.31 and 1 at 3.38 Å)"}, "shortest_distances_of_other_pairs_Å": {"Mg–Mg": 3.91, "Rh–Rh": 3.91}, "lowest_mixture_of_other_formulas": [{"formula": "MgRhIn", "space_group": "P4_2/mmc", "share_of_atoms": 0.429, "formation_energy_eV_per_atom": -0.513, "structure_is_from": "Alexandria"}, {"formula": "Mg3Rh2In7", "space_group": "C2/c", "share_of_atoms": 0.429, "formation_energy_eV_per_atom": -0.333, "structure_is_by_analogy": true}, {"formula": "RhIn3", "space_group": "P4_2/mnm", "share_of_atoms": 0.143, "formation_energy_eV_per_atom": -0.392, "structure_is_from": "the Materials Project"}], "energy_above_that_mixture_meV_per_atom": 19}, "structure": {"cell": {"a": 3.914, "b": 9.801, "c": 8.359}, "sites": [["Mg", "4c", 0, 0.0569, 0.25], ["Rh", "4c", 0, 0.7646, 0.25], ["In", "8f", 0, 0.3582, 0.054]], "relaxed_in": "r²SCAN", "before_relaxation": {"source": "a calculated one from the Alexandria database", "space_group": "Cmcm", "cell": {"a": 3.932, "b": 9.83, "c": 8.491}, "sites": [["Mg", "4c", 0, 0.056, 0.25], ["Rh", "4c", 0, 0.762, 0.25], ["In", "8f", 0, 0.3584, 0.0549]]}}, "notes_on_the_results": {"notes": ["DFT reaches this structure both by itself and after a learned potential has taken the relaxation's first steps. No distortion of lower symmetry was looked for, except any that an order of spins or orbitals brings, so the crystal may be unstable against one.", "Another structure of this formula, one from Alexandria in space group Pnma, lies 15 meV per atom below the crystal. That structure has a formation energy of −0.414 eV per atom and 20.0 Å³ per atom, and is listed with 32 atoms in its primitive cell. On its own mesh of k-points, that structure's gap is zero in r²SCAN.", "No lower state came from starting with parallel or opposed spins."]}, "run_times": {"relaxation_and_ground_state": ["The learned potential PET-MAD, first guess at the structure, which DFT may not use (8 atoms): 15 s on 4 vCPUs (Intel Xeon).", "r²SCAN single point, 8 runs (8 atoms): from 12 s (81 k-points, spin-polarised) to 31 s (240 k-points, spin-polarised, light settings) on 4 vCPUs (AMD EPYC), summing to 2.2 min.", "r²SCAN single point, 4 runs (16 atoms, spin-polarised, light settings): from 11 s (120 k-points) to 14 s (150 k-points) on 16 vCPUs (AMD EPYC), summing to 51 s.", "r²SCAN relaxation, 3 runs (8 atoms): from 11 s (240 k-points, 6 steps) to 20 s (288 k-points, 12 steps) on 16 vCPUs (AMD EPYC), summing to 48 s.", "r²SCAN relaxation (8 atoms, 120 k-points, 5 steps): 19 s on 4 vCPUs (AMD EPYC).", "r²SCAN single point with band energies (8 atoms, 320 k-points, bands at 238 k-points): 11 s on 16 vCPUs (AMD EPYC).", "Together these used 40 vCPU-minutes."]}}